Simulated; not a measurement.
{"formula": "Rh2SiSb", "space_group": "Pmn2_1", "property": "Mössbauer parameters", "of": {"nucleus": "121Sb"}, "method": {"name": "r²SCAN", "program": "dft", "known_error": "In our tests its isomer shifts missed 16 measured ones by 0.5 mm/s on average, and its quadrupole couplings missed 83 measured ones of various elements, three of them Sb's, by 10% in the median."}, "notes": ["The parameters are for atoms at rest. Velocities are for the γ ray of 37.13 keV. The coupling is eQVzz, for the ground level's tabulated quadrupole moment Q of −543 mb (Stone, IAEA, INDC(NDS)-0833, 2021).", "The isomer shift is against InSb, from the density at the nucleus by a straight line that is fitted to the measured shifts of 16 sites. In our tests that line put InSb itself at +0.47 mm/s, and not at zero. How well it ranks similar crystals hasn't been tested.", "Spin–orbit coupling is left out, which can move the gradients at and beside Sb. In our tests it moved some heavy elements' by next to nothing, and Bi's in Bi₂Se₃ by over half."], "structure": {"cell": {"a": 3.627, "b": 5.701, "c": 6.279}, "sites": [["Rh", "2a", 0, 0.2307, 0], ["Rh", "2a", 0, 0.7639, 0.1085], ["Si", "2a", 0, 0.0518, 0.3931], ["Sb", "2a", 0, 0.567, 0.7276]], "relaxed_in": "r²SCAN", "starting_structure": "a calculated one from the Open Quantum Materials Database"}, "values": {"sites": {"Sb": {"isomer_shift_mm_per_s": 1.42, "quadrupole_coupling_mm_per_s": 6.17, "Vzz_1e21_V_per_m2": -14.1, "asymmetry": 0.41, "Vzz_axis": "at 14° to its shortest bond (to Rh)"}}}, "ground_state": {"method": "r²SCAN", "program": "dft", "energy_above_hull_meV_per_atom": 93, "magnetic_order": "none"}, "notes_on_the_results": {"notes": ["By Löwdin's projections, Sb's valence shell holds 1.54 s and 3.20 p electrons, of which the p orbital along the axis of Vzz holds 1.13 electrons, and the two across it 1.03 each on average. These counts move charge from anions to cations, so they compare only between sites with like neighbours, and to about 0.03 electron. In our tests an imbalance of under 0.2 electron followed the gradient poorly. In a few test crystals an s electron was worth about −19 mm/s of shift, and a p electron +1."]}, "run_times": {"this_property": ["r²SCAN single point with electric field gradients, 2 runs (8 atoms): 28 s (1,456 k-points) and 35 s (2,880 k-points) on 16 vCPUs (Intel Xeon).", "r²SCAN single point (8 atoms, 672 k-points): 85 s on 4 vCPUs (Intel Xeon).", "Together these used 22 vCPU-minutes."]}}